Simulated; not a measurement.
{"formula": "TlNO3", "space_group": "P3_1", "property": "band gap", "method": {"name": "HSE06, without phonons or spin–orbit coupling, but for the values that name the coupling", "program": "dft", "known_error": "In our tests on 56 compounds of Tl, Pb or Bi, HSE06 without spin–orbit coupling missed the measured gap by 0.5 eV on average, and was usually too wide."}, "notes": ["The nitrate ion also absorbs light near 4.1 eV, by an excitation within the ion, which a band gap leaves out (in water at 303 nm: Holliman et al., 2017, Sci. Rep. 7, 11105).", "HSE06's band edges were sought on its k-mesh, at points where the ground state's bands lie at or near their edges, and where its own levels pointed to a narrower gap. So a place that symmetry doesn't fix is usually taken from those bands, and is only rough.", "The change that spin–orbit coupling makes to the gap is from HSE06 made self-consistent with it.", "HSE06's band edges weren't searched for again with the coupling, so its gap with that may really be narrower.", "In our tests on 16 gaps under 4 eV, HSE06 with the coupling was 0.2 eV narrower than measured on average, and it can be 1 eV narrower in an ionic crystal.", "Coordinates of k are in the reciprocal axes of the conventional cell."], "caution": "The crystal's structure or ground state is in some doubt; see the notes after the results.", "structure": {"cell": {"a": 10.357, "c": 7.295}, "sites": [["Tl", "3a", 0.0878, 0.217, 0], ["Tl", "3a", 0.1127, 0.553, 0.3621], ["Tl", "3a", 0.4496, 0.2395, 0.387], ["N", "3a", 0.0959, 0.8902, 0.1439], ["N", "3a", 0.1289, 0.5952, 0.8288], ["N", "3a", 0.4591, 0.2202, 0.9119], ["O", "3a", 0.0215, 0.2504, 0.4391], ["O", "3a", 0.0593, 0.8059, 0.2802], ["O", "3a", 0.0695, 0.461, 0.7879], ["O", "3a", 0.0923, 0.639, 0.9692], ["O", "3a", 0.1147, 0.109, 0.376], ["O", "3a", 0.2297, 0.6915, 0.7261], ["O", "3a", 0.4019, 0.299, 0.9421], ["O", "3a", 0.4256, 0.1378, 0.7739], ["O", "3a", 0.5543, 0.2226, 0.0228]], "relaxed_in": "r²SCAN", "starting_structure": "a calculated one from the Materials Project"}, "values": {"band_gap_eV": 4.68, "gap_type": "indirect", "valence_top_at": "near k = (0, 0.33, 0.33)", "conduction_bottom_at": "M", "least_direct_gap_eV": 4.72, "least_direct_gap_at": "M", "band_gap_with_spin_orbit_eV": 4.52, "least_direct_gap_with_spin_orbit_eV": 4.57}, "ground_state": {"method": "r²SCAN", "program": "dft", "energy_above_hull_meV_per_atom": 0, "band_gap_eV": 3.48, "band_gap_with_spin_orbit_eV": 3.36, "magnetic_order": "none"}, "notes_on_the_results": {"notes": ["The remaining notes are on the crystal's structure and ground state.", "The ground state's band edges weren't searched for again with spin–orbit coupling, so its gap with that may be too wide."]}, "run_times": {"this_property": ["HSE06 single point with band energies, 2 runs (45 atoms, 9 k-points): 51 s (bands at 2 k-points) and 55 s (bands at 3 k-points) on 16 vCPUs (AMD EPYC).", "HSE06+SOC single point with band energies (45 atoms, 9 k-points, bands at 2 k-points): 5.7 min on 32 vCPUs (Intel Xeon).", "Together these used 3.5 vCPU-hours."]}}